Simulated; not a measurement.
{"material": "amorphous Ti₅₁Mg₄₉ oxide", "nominal_atomic_percent": {"Mg": 19.52, "O": 60.16, "Ti": 20.32}, "how_its_cells_were_made": "The learned potential PET-MAD-S 1.6 cooled 6 melts of about 98 atoms (starting temperature 2900 to 3200 K) at 65 to 70 K/ps, with its pressure corrected to DFT's, to 45% of their starting temperature, and then to 300 K in a few ps. VASP, in r²SCAN+rVV10 without spin, then relaxed each glass's atoms and volume at 0 K. Springs kept the hot anions from pairing. So fast a quench leaves more disorder than a real glass has, and the composition may really crystallise or unmix.", "cell": "Number 4 of 6. One cell's values scatter about the glass's.", "atoms_in_the_cell": {"Mg": 19, "O": 59, "Ti": 20}, "structure": {"method": "A learned potential's quench, last relaxed in r²SCAN+rVV10 by our DFT code.", "cubic_cell_side_angstrom": 10.372, "positions_angstrom": {"Mg": [[4.49, 9.0, 5.66], [9.45, 6.94, 3.7], [5.6, 3.17, 5.78], [1.53, 8.2, 5.21], [2.68, 8.95, 8.24], [2.25, 5.8, 3.31], [1.88, 2.8, 7.93], [4.86, 3.84, 9.07], [4.6, 8.47, 2.19], [10.07, 0.15, 7.97], [2.0, 0.7, 5.42], [3.08, 1.06, 0.38], [9.76, 10.24, 4.32], [7.35, 1.66, 3.66], [5.35, 9.34, 9.73], [7.28, 9.98, 6.98], [7.24, 2.14, 8.94], [7.7, 5.3, 9.34], [8.0, 4.63, 5.96]], "O": [[5.3, 2.13, 4.05], [6.3, 6.53, 10.11], [4.45, 7.0, 5.77], [2.68, 9.3, 6.3], [7.55, 2.82, 5.34], [5.62, 2.57, 7.75], [3.9, 2.62, 1.48], [0.03, 6.52, 7.42], [2.84, 7.74, 3.11], [1.29, 1.94, 1.14], [9.69, 3.55, 1.69], [8.41, 8.42, 0.37], [8.84, 8.87, 7.74], [9.38, 0.35, 0.0], [5.37, 0.0, 6.78], [7.87, 0.13, 5.14], [0.78, 4.09, 4.33], [2.28, 2.03, 3.8], [5.54, 6.72, 2.25], [0.38, 6.35, 2.49], [2.74, 6.92, 8.33], [7.48, 1.81, 1.58], [0.13, 0.76, 6.1], [8.48, 5.63, 0.82], [1.3, 9.84, 4.01], [7.7, 5.98, 7.48], [6.9, 4.26, 2.67], [1.06, 4.45, 9.92], [9.73, 3.6, 6.65], [5.45, 9.18, 3.93], [5.4, 7.96, 8.15], [0.29, 6.81, 10.15], [6.28, 5.25, 5.28], [2.99, 1.69, 6.77], [1.76, 4.36, 1.99], [1.88, 6.24, 5.3], [0.9, 9.26, 8.92], [3.81, 4.07, 5.74], [0.59, 9.01, 1.44], [8.8, 3.19, 9.76], [3.41, 10.12, 1.8], [3.96, 8.02, 0.11], [8.34, 1.24, 7.57], [4.87, 5.41, 7.82], [7.12, 8.02, 5.89], [3.78, 0.03, 9.13], [8.12, 10.03, 2.76], [9.82, 8.3, 5.12], [6.68, 0.41, 9.73], [0.6, 1.72, 8.81], [9.28, 5.82, 5.23], [4.06, 4.72, 3.31], [3.8, 5.13, 10.32], [6.24, 8.98, 1.16], [3.24, 2.69, 9.37], [6.52, 3.78, 10.09], [1.79, 4.65, 7.35], [9.7, 1.84, 3.8], [7.73, 7.42, 3.11]], "Ti": [[7.68, 10.29, 0.86], [2.71, 3.8, 0.52], [7.71, 3.56, 1.14], [10.17, 2.06, 10.33], [0.45, 4.96, 5.83], [7.19, 9.01, 4.08], [9.06, 1.97, 6.07], [5.97, 6.72, 6.85], [1.21, 5.99, 8.7], [8.94, 7.49, 6.64], [10.21, 8.7, 10.26], [5.76, 5.41, 3.47], [0.01, 5.31, 1.1], [7.16, 7.24, 1.24], [3.35, 5.55, 6.46], [4.51, 6.7, 9.5], [0.66, 2.75, 2.99], [4.38, 1.15, 7.74], [3.87, 2.83, 3.29], [2.04, 9.23, 2.48]]}}, "density": {"method": "The volume that VASP's r²SCAN+rVV10 gave after the learned potential's quench.", "known_error": "It was 4% from the measured density (root mean square) in 45 oxide glasses and dense films.", "g_per_cm3": 3.52}, "thermal_conductivity": {"method": "Calculated by the harmonic theory of Allen and Feldman, in r²SCAN+rVV10 without spin, by our plane-wave PAW DFT code. That relaxed the cell's atoms again at its volume, to 0.003 eV/Å, and found its force constants by perturbation theory, at 500 eV and Γ. They were interpolated to 4×4×4 wavevectors, with the long-ranged forces of the Born charges. A mode's diffusivity sums its couplings to the others by the heat flux, and we gave that sum's delta function a Gaussian's standard deviation of 1.3 meV, which is four spacings of the lower half of the modes. The modes have Bose–Einstein statistics, and the structure is frozen at every temperature. Anharmonicity, the long free paths of sound waves, any electrons' heat and a film's interfaces are left out.", "known_error": "It usually reads low, and it failed its check on films. For about 55 bulk oxide glasses at room temperature, it gave a median 0.8 of the measured value, and 0.65 to 1.1 for eight in ten. About a quarter of those were measured as diffusivities, which we multiplied by our own heat capacities. For 19 oxide and nitride films the median was 0.8 too, but that range was 0.5 to 1.6, and it predicted the changes between one laboratory's films no better than assuming none. In–Zn and In–Ga–Zn oxides read 0.45 to 0.75, and no oxide of Hf or Zr could be checked. Other temperatures are nearly unchecked, and the cold values can be much lower still, as Si₃N₄'s was at 100 K.", "at_300_k_w_per_m_k": 1.32, "along_x_y_and_z_at_300_k_w_per_m_k": [1.39, 1.32, 1.24], "by_temperature_w_per_m_k": {"100 K": 0.572, "150 K": 0.863, "200 K": 1.07, "250 K": 1.22, "300 K": 1.32, "400 K": 1.44, "500 K": 1.51, "600 K": 1.56}}, "dielectric_response": {"method": "Perturbation theory in r²SCAN+rVV10 by our DFT code, on a shifted 2×2×2 mesh, with the ions' part from the harmonic modes at Γ. One soft mode can dominate that part in a cell.", "known_error": "These weren't themselves checked against measurements. In 356 oxide cells both constants were a median 2% above those of a method in VASP, whose static constant erred by about 25% against measured oxides. That one was 1.6 to 1.8 times too high for five of nine films with much La or Zr, and only 0.4 to 0.6 of the four highest measured constants, those of Nb₂O₅, SrTa₂O₆, LaLuO₃ and a bismuth borate.", "electronic_dielectric_constant": 4.15, "static_dielectric_constant": 20.2, "mean_born_charges_e": {"Mg": 2.18, "O": -2.27, "Ti": 4.61}}, "run_times": ["r²SCAN+rVV10 relaxation, perturbation theory with a field and Allen–Feldman sums in our DFT code (98 atoms): 415 s on 16 vCPUs (AMD EPYC)."]}